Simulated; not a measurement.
{"formula": "Ba3InRu2O9", "space_group": "P6_3/mmc", "property": "refractive index and optical absorption", "method": {"name": "r²SCAN by independent particles, moved to HSE06's gap, without excitons, local fields, phonons or spin–orbit coupling", "program": "dft", "known_error": "We have no test on magnets, and in our tests on 54 other crystals with direct gaps over 1.2 eV, it missed the refractive index measured below the gap by 3% on average."}, "notes": ["Spin–orbit coupling, which is left out, may change the gap and this spectrum.", "The onsets share the error of HSE06's gap. In our one test on a magnet of a 4d or 5d metal HSE06's gap was about 2 eV wider than the measured one, and in 44 magnetic insulators of 3d metals it missed by 0.7 eV on average.", "Coordinates of k are in the reciprocal axes of the conventional cell.", "The remaining notes are on the crystal's structure and ground state.", "r²SCAN can choose the wrong magnetic order, or give one to a crystal that really has none."], "caution": "Some of these results are doubtful; see the notes after them.", "values": {"refractive_index_at_long_wavelengths": 2.44, "electronic_permittivity": 5.95, "refractive_index_at_589_nm": 2.6, "refractive_index_at_589_nm_by_polarisation": {"across c": 2.14, "along c": 3.34}, "birefringence_at_long_wavelengths": 0.336, "birefringence_at_589_nm": 1.203, "abbe_number": null, "onset_of_direct_absorption_at_1_per_μm_eV": 1.82, "onset_above_band_gap_eV": 0.25, "onset_of_direct_absorption_at_10_per_μm_eV": 1.86, "direct_absorption_at_589_nm_per_μm": 4.7, "efficiency_of_an_ideal_solar_cell_0.5_μm_thick_by_direct_absorption_percent": 24.4}, "structure": {"cell": {"a": 5.855, "c": 14.258}, "sites": [["Ba", "2b", 0, 0, 0.25], ["Ba", "4f", "1/3", "2/3", 0.0926], ["In", "2a", 0, 0, 0], ["Ru", "4f", "1/3", "2/3", 0.6603], ["O", "6h", 0.5117, 0.0234, 0.25], ["O", "12k", 0.1721, 0.3442, 0.5865]], "relaxed_in": "r²SCAN", "starting_structure": "a measured one from the Crystallography Open Database"}, "ground_state": {"method": "r²SCAN", "program": "dft", "energy_above_hull_meV_per_atom": 0, "magnetic_order": "antiferromagnetic"}, "notes_on_the_results": {"notes": ["Every transition is moved up by 0.92 eV, which makes the least direct gap 1.65 eV, as in HSE06. The band gap in HSE06 is 1.57 eV, and without phonons nothing is absorbed between the two.", "The transition across r²SCAN's least direct gap, at a point near k = (0.41, 0.18, 0), is forbidden or nearly so: its Kane energy 2|p|²/m is under 0.01 eV. No transition at that point up to 3.0 eV higher has a mean Kane energy of 1 eV.", "Some polarisation reaches 1 per μm at 1.65 eV, and at 1.82 eV all of them do, a spread of 0.17 eV. By axis, it is first reached at 1.82 eV across c and 1.65 eV along c. In between, the strongest absorption falls back to 1.2 per μm, at 1.76 eV.", "Up to 9 eV, the mean ε₂, smoothed, has peaks of 2.3 at 1.9 eV, 5.4 at 2.4 eV, 3.2 at 3.9 eV and 6.4 at 6.3 eV.", "Light of 589 nm lies above the direct gap, so the index there is the real part of a complex one, which we haven't tested and which can change fast with the wavelength. The mean index doesn't rise from 656 nm to 486, where it is 3.04 and 1.84, so it has no Abbe number.", "Sunlight (AM1.5G) offers 26.7 mA/cm² above the band gap of 1.57 eV, of which a film 500 nm thick on a mirror, with no reflection at its front, absorbs 21.0 by direct transitions. With only the radiative loss of a perfect absorber with that gap, a film's efficiency would be 24.4%. That is as uncertain as the absorption near the edge.", "The shift exceeds the gap that it corrects, so the strength of the absorption near the edge is uncertain. Where that absorption is strong, the index is uncertain too, even at long wavelengths. In a magnet one shift for all transitions is crude, and those within an ion's own shell, which colour many such crystals, are missing.", "The remaining notes are on the crystal's structure and ground state.", "Without a U, the gap in r²SCAN of a compound with moments on an open d shell can be several times too narrow.", "The ground state leaves out spin–orbit coupling, which is strong on Ru, and can change or remove the moments, and with them the order and any gap."]}, "run_times": {"this_property": ["HSE06 single point with band energies (30 atoms, 32 k-points, bands at 3 k-points, spin-polarised): 2.2 min on 16 vCPUs (AMD EPYC).", "r²SCAN single point with independent-particle optics, 2 runs (30 atoms, 147 k-points, spin-polarised): 65 s (1 k-point for the optics, 89 empty bands) and 25 min (141 empty bands) on 16 vCPUs (AMD EPYC).", "Together these used 7.5 vCPU-hours."]}}